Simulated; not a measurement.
{"formula": "NpHI6", "space_group": "C2/m", "property": "refractive index and optical absorption", "method": {"name": "r²SCAN+rVV10 by independent particles, moved to HSE06's gap, without excitons, local fields, phonons or spin–orbit coupling", "program": "dft", "known_error": "We have no test on magnets, and in our tests on 54 other crystals with direct gaps over 1.2 eV, it missed the refractive index measured below the gap by 3% on average."}, "notes": ["Spin–orbit coupling, which is left out, splits a partly filled f shell, and may change the gap and this spectrum markedly.", "The onsets share the error of HSE06's gap. We have no test on such magnets, and in our tests on four magnetic dioxides of actinides HSE06 missed the measured gap by 0.3 eV on average.", "The remaining notes are on the crystal's structure and ground state.", "A partly filled 5f shell has several states in r²SCAN, and a calculation can end in one that is up to 0.1 eV per atom above the lowest, with another gap and another ranking of the magnetic orders.", "The ground state's moments on neptunium are the spins alone, without the orbital moments that spin–orbit coupling brings. The real moments on neptunium, and their order, may be quite different, or they may vanish.", "r²SCAN puts the filled 5f levels of neptunium too high and the empty ones too low, so the real gap may be much wider than r²SCAN's, as it was by 1.5 to 2 eV in our tests of three dioxides.", "r²SCAN+rVV10 can choose the wrong magnetic order, or give one to a crystal that really has none."], "caution": "Some of these results are doubtful; see the notes after them.", "structure": {"cell": {"a": 7.414, "b": 12.53, "c": 7.384, "beta": 114.49}, "sites": [["Np", "2a", 0, 0, 0], ["H", "2c", 0, 0, 0.5], ["I", "4i", 0.2338, 0, 0.7438], ["I", "8j", 0.2539, 0.1633, 0.2517]], "relaxed_in": "r²SCAN+rVV10", "starting_structure": "a calculated one from the Alexandria database"}, "values": {"refractive_index_at_long_wavelengths": 2.73, "electronic_permittivity": 7.43, "refractive_index_at_589_nm": 2.2, "refractive_index_at_589_nm_by_polarisation": {"at 40° from a": 2.11, "at 29° from c": 2.12, "at 30° from b": 2.36}, "birefringence_at_long_wavelengths": 0.687, "birefringence_at_589_nm": 0.247, "abbe_number": null, "onset_of_direct_absorption_at_1_per_μm_eV": 0.61, "onset_above_band_gap_eV": 0.12, "onset_of_direct_absorption_at_10_per_μm_eV": 1.28, "direct_absorption_at_589_nm_per_μm": 13, "efficiency_of_an_ideal_solar_cell_0.5_μm_thick_by_direct_absorption_percent": 12.8}, "ground_state": {"method": "r²SCAN+rVV10", "program": "dft", "energy_above_hull_meV_per_atom": 90, "magnetic_order": "antiferromagnetic"}, "notes_on_the_results": {"notes": ["Every transition is moved up by 0.20 eV, which makes the least direct gap 0.59 eV, as in HSE06. The band gap in HSE06 is 0.49 eV, and without phonons nothing is absorbed between the two.", "The transition across r²SCAN+rVV10's least direct gap is weak: its Kane energy 2|p|²/m is 0.04 eV, as a mean over polarisations. No transition at that point up to 3.0 eV higher has a mean Kane energy of 1 eV.", "Some polarisation reaches 1 per μm at 0.59 eV, and at 1.07 eV all of them do, a spread of 0.49 eV. The first polarisation lies along b and the last at 17° from a, 90° apart.", "Up to 8 eV, the mean ε₂, smoothed by 0.1 eV, has peaks of 1.8 at 0.8 eV, 5.5 at 1.7 eV, 3.3 at 2.7 eV and 4.9 at 4.9 eV.", "Light of 589 nm lies above the direct gap, so the index there is the real part of a complex one, which we haven't tested and which can change fast with the wavelength. The mean index rises by 0.0082 from 656 to 486 nm, for an Abbe number of 146.1, which doesn't count, since the crystal absorbs at or near those wavelengths.", "Sunlight (AM1.5G) offers 66.8 mA/cm² above the band gap of 0.49 eV, of which a film 500 nm thick on a mirror, with no reflection at its front, absorbs 60.2 by direct transitions. With only the radiative loss of a perfect absorber with that gap, a film's efficiency would be 12.8%.", "In a magnet one shift for all transitions is crude, and those within an ion's own shell, which colour many such crystals, are missing. Its magnetic order, with its orbitals, has less symmetry than the given structure, and so adds to any difference between polarisations. Domains, or warmth, would average that part out. Local fields would lower the index and the absorption most for light polarised perpendicular to its chains. With Np, spin–orbit coupling could lower the edge by anything from almost nothing to about 1.2 eV, and no value from this spectrum is corrected for that. If p, d or f levels of Np and I form a band edge, spin–orbit coupling mixes them, which can brighten a weak or forbidden transition, though not one that parity forbids, and can shrink the spread between polarisations. r²SCAN+rVV10 misplaces the f levels of Np, so the transitions from or to them are unreliable.", "Where absorption is strong near so narrow a direct gap, a small error in that gap changes the index greatly, even at long wavelengths. So the index, the permittivity and any birefringence may be far off."]}, "run_times": {"this_property": ["HSE06 single point with band energies, 2 runs (16 atoms, 18 k-points, bands at 8 k-points, spin-polarised): 19 to 20 min each on 32 vCPUs (Intel Xeon).", "PBEsol+U single point, 2 runs (16 atoms, 4 k-points, spin-polarised): 25 s to 4.0 min each on 4 vCPUs (Intel Xeon).", "PBEsol+U search for the lowest filling of the orbitals (16 atoms, 4 k-points, spin-polarised, light settings): 6.8 min on 4 vCPUs (Intel Xeon).", "r²SCAN+rVV10 single point with independent-particle optics, with its SCF unconverged (16 atoms, 75 k-points, 129 empty bands, spin-polarised): 5.2 min on 16 vCPUs (Intel Xeon).", "r²SCAN+rVV10 single point with independent-particle optics, 2 runs (16 atoms, 75 k-points, spin-polarised): 23 min (1 k-point for the optics, 47 empty bands) and 42 min (129 empty bands, k·p interpolation between the k-points) on 16 vCPUs (Intel Xeon).", "Together these used 41 vCPU-hours."]}}